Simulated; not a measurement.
{"formula": "Y2Nb3Si4", "space_group": "P2_1/c", "property": "optical response and colour of a metal", "method": {"name": "r²SCAN", "program": "dft", "known_error": "In our tests on 21 metals, its reflectance near 633 nm missed the measured one by 4 percentage points in the median, but by 19 to 28 in copper, TiN and AuAl₂, and in an earlier test by 38 in VN."}, "notes": ["The spectrum is that of independent particles, without local fields or spin–orbit coupling. The free electrons' damping isn't calculated, but taken as 0.1 eV. The transitions between bands are smeared by 0.1 eV, and their lifetimes, which would smooth peaks and dips, are left out.", "A reflectance is a flat surface's at normal incidence, and the colour is that of its mirror reflection in daylight. They and ε are means over polarisations. The film is free-standing and has that mean ε, and the sunlight is AM1.5G. The sphere is far smaller than the wavelength, and a value for a range is a mean over photon energy.", "The lowest plasmon is taken as the first energy at which ε₁ rises through zero with an ε₂ under 2, or under 5 if that zero is sharp. The strongest peak of energy loss can lie far higher. Over 8 eV ε₁ often grazes zero, so the plasmon can be many eV wide, and another zero could have counted. Its energy hasn't been tested against measurement."], "values": {"unscreened_plasma_energy_of_free_electrons_eV": 2.38, "least_unscreened_plasma_energy_over_polarisations_eV": 2.13, "polarisation_of_plasmon_and_onset": "in the direction in which the crystal conducts best", "lowest_plasmon_eV": 17.7, "interband_onset_eV": null, "reflectance_percent": {"450 nm": 46, "550 nm": 46, "633 nm": 48, "650 nm": 48}, "permittivity_at_633_nm": {"ε1": 4.7, "ε2": 18}, "interband_ε2": {"0.5 eV": 45, "0.75 eV": 32, "1 eV": 32, "1.25 eV": 28, "1.5 eV": 22, "2 eV": 17, "3 eV": 14, "5 eV": 10}, "colour_CIELAB": {"L*": 74, "a*": 1, "b*": 0, "C*": 1}, "sunlight_absorbed_by_an_opaque_piece_percent": 48, "daylight_through_a_10_nm_film_percent": 26, "width_of_hyperbolic_range_eV": 0.0, "absorption_of_a_small_sphere_in_water_um2_per_um3": {"400 to 700 nm": 13, "700 to 1350 nm": 5.2}, "mean_interband_ε2_from_800_to_2500_nm": 30}, "structure": {"cell": {"a": 7.044, "b": 7.058, "c": 6.895, "beta": 108.76}, "sites": [["Y", "4e", 0.3115, 0.1702, 0.4341], ["Nb", "2a", 0, 0, 0], ["Nb", "4e", 0.243, 0.6769, 0.2523], ["Si", "4e", 0.0053, 0.1247, 0.6273], ["Si", "4e", 0.4164, 0.5369, 0.631]], "relaxed_in": "r²SCAN", "starting_structure": "a calculated one from the Alexandria database"}, "ground_state": {"method": "r²SCAN", "program": "dft", "energy_above_hull_meV_per_atom": 0, "magnetic_order": "none"}, "notes_on_the_results": {"notes": ["The free electrons' plasma energy is 2.38 eV (2.6 along b, 2.4 at 23° from a and 2.1 at 41° from c). The plasmon is given for light polarised in the direction in which the crystal conducts best. That polarisation's ε₁ first rises through zero at 0.58 eV, but with an ε₂ of 36 that is too damped to count as a plasmon. The lowest zero that is sharp, or has little loss, is the plasmon at 17.70 eV.", "For light polarised in the direction in which the crystal conducts best, the ε₂ of the transitions between bands is already over 1 at 0.3 eV, the lowest energy that is looked at, so no onset is given. A clear window, in which it stays under 1 just above the plasmon, is looked for only where the plasmon lies under 5 eV.", "At 633 nm, depending on the polarisation, the reflectance runs from 46 to 49%, a contrast of 3 points.", "The absorption of a small sphere of it in water has no strong, clear peak between 0.5 and 5 eV, but rises to 43 μm² per μm³ by 5 eV. The sphere's plasmon needs ε₁ near −3.5 and a small ε₂.", "From 6.02 eV to 6.44 eV, ε₁ is negative for one polarisation and positive for another, and that is the widest of several such stretches. But to count as hyperbolic it has to be larger in size than ε₂ in both, and no such range is 0.05 eV wide. Within that stretch it comes nearest at 6.16 eV, where ε is −0.54 + 10i along b and 0.53 + 10i at 39° from c."]}, "run_times": {"this_property": ["r²SCAN single point with independent-particle optics (18 atoms, 180 k-points, 223 bands, k·p interpolation between the k-points): 64 s on 16 vCPUs (AMD EPYC)."]}}